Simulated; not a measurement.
{"formula": "NiRhO4", "space_group": "I4_1md", "property": "plasma frequency and Fermi velocity", "method": {"name": "r²SCAN+U (U = 2.4 eV on Ni)", "program": "The DFT code and BoltzTraP2 26.3.1", "known_error": "In our tests on 28 metals, its plasma frequencies missed the measured ones by 13% in the median and were mostly too high, most of all in the magnets Fe and FeSn, at 1.7 and 2.6 times the measured."}, "notes": ["BoltzTraP2 interpolated the bands from 163 irreducible k-points. The sums over the Fermi surface are at 300 K, without spin–orbit coupling. The plasma frequency is Drude's, unscreened. All electrons are taken to have one mean free path λ, which isn't calculated. Correlations that make electrons heavier are left out.", "These figures depend on the U, and this method can leave a real Mott insulator metallic.", "These are the figures of the magnetic order that is given, and can change much with that order.", "The remaining notes are on the crystal's structure and ground state.", "r²SCAN+U can choose the wrong magnetic order, or give one to a crystal that really has none."], "caution": "The crystal's structure or ground state is in some doubt; see the notes after the results.", "structure": {"cell": {"a": 6.234, "c": 6.061}, "sites": [["Ni", "4a", 0, 0, 0], ["Rh", "4a", 0, 0, 0.4926], ["O", "8b", 0, 0.1958, 0.7437], ["O", "8b", 0, 0.197, 0.2452]], "relaxed_in": "r²SCAN+U (U = 2.4 eV on Ni)", "starting_structure": "a calculated one from the Alexandria database"}, "values": {"plasma_frequency_eV": 1.75, "rms_fermi_velocity_1e5_m_per_s": 1.55, "resistivity_times_mean_free_path_1e-16_ohm_m2": 26.7, "lowest_plasma_frequency_eV": 1.49, "highest_plasma_frequency_eV": 1.87, "resistivity_times_mean_free_path_along_best_axis_1e-16_ohm_m2": 23.8, "resistivity_times_mean_free_path_along_worst_axis_1e-16_ohm_m2": 35.5, "spin_polarisation_of_current_percent": 25}, "ground_state": {"method": "r²SCAN+U", "program": "dft", "energy_above_hull_meV_per_atom": 83, "magnetic_order": "ferromagnetic"}, "notes_on_the_results": {"notes": ["The plasma frequency is 1.87 eV in the ab plane and 1.49 along c, with a root mean square of 1.75.", "The resistivity times λ is 23.8 × 10⁻¹⁶ Ω m² in the ab plane and 35.5 along c, with a harmonic mean of 26.7.", "The mean plasma frequency is 1.39 eV for the majority spin and 1.07 eV for the minority spin, which add in squares. In these sums the two spins have 0.31 and 0.17 states per eV and atom, with root-mean-square velocities of 1.54 and 1.58 × 10⁵ m/s. With one relaxation time, the current's spin polarisation is 25%, in favour of the majority spin.", "The remaining notes are on the crystal's structure and ground state.", "The crystal comes out as a metal with its U, which suits insulators: a U favours moments, and an order of charges or orbitals that would open a gap can be missed."]}, "run_times": {"this_property": ["r²SCAN+U single point with band energies, 3 runs (12 atoms, 768 k-points, spin-polarised): from 20 s (bands at 75 k-points) to 48 s (bands at 320 k-points) on 16 vCPUs (AMD EPYC), summing to 99 s.", "BoltzTraP2, band interpolation and Boltzmann transport, 2 runs (12 atoms, 12 bands): 5 s (75 irreducible k-points) and 5 s (163 irreducible k-points) on 4 vCPUs (AMD EPYC).", "Together these used 27 vCPU-minutes."]}}